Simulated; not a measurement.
{"material": "amorphous SiO₂/largely crystalline HfO₂ with an oxide layer of 75% Be and 25% Ge", "family": "dipole layers between amorphous silica and largely crystalline hafnia", "design": {"dopant": "Be", "codopant": "Ge", "share": 25}, "added_cations_1e14_per_cm2": {"Be": 5.44, "Ge": 1.81}, "method": "Learned potentials made this structure. NEP89 quenched the two films, and PET-MAD relaxed them, and then, with every mass set to 25 u, melted the middle of the stack at 5000 K, held it at 3200 K for 4.5 ps, cooled it to 1400 K in 9 ps and then to 100 K, and relaxed it. r²SCAN at 500 eV (PAW, Γ point, dipole correction) then relaxed it for up to 12 steps, towards 0.12 eV/Å. Atoms tagged 0 stayed where the potentials put them, and those tagged 2 moved as one body. The undoped stacks' and crystalline oxides' values were calculated beforehand in the DFT code, with the same PAW files. A threshold shift is the vacuum step of a blank, which is the same stack with a layer of HfO₂, less this stack's.", "check_against_measurements": "This method missed its check: for six elements, differences between mean shifts were 0.32 V off, where 0.25 was allowed and predicting no change gives 0.44. That supports a large change's direction, and not its size. The other quantities are unchecked. No measured shift was compared for Be. No measured shift was compared for Ge.", "limits": "There is no silicon channel, gate metal or fixed charge, and the layer was put at the interface by hand. The potentials have no explicit long-range electrostatics. PET-MAD's energies favour large dipoles more than r²SCAN's do, so it probably exaggerates differences between layers. The slab's free faces can set its gap. The melt's height is fixed by an assumed volume for each oxide, which the added thickness mostly repeats.", "note": "This is one small glass. Its step scatters from glass to glass by 0.6 to 1.2 V, depending on the layer, so only the mean of many is a prediction. A state's shares are as the DFT code divides it among the atoms, and another division would give other shares.", "zero_of_the_shifts": "The blank only adds HfO₂ to HfO₂, which should shift nothing, yet its vacuum step lies 0.26 ± 0.05 V from that of the stack with no layer, for an unknown cause. So the zero of these shifts is unsure by about that much, and those from the blank were mostly more negative than the measured ones.", "threshold_shift_of_all_cells_V": {"mean": 0.095, "standard_error": 0.079, "cells": 124, "mean_from_the_stack_with_no_layer": 0.355}, "r2SCAN": {"vacuum_step_hafnia_less_silica_eV": -1.457, "slab_gap_eV": 4.608, "highest_filled_state_shares": {"O": 0.95, "Si": 0.0, "Hf": 0.04, "Be": 0.0, "Ge": 0.0}, "lowest_empty_state_shares": {"O": 0.41, "Si": 0.0, "Hf": 0.59, "Be": 0.0, "Ge": 0.0}, "threshold_shift_V": -0.245, "largest_force_left_eV_per_angstrom": 0.071, "dopants": {"Be": {"effective_coordination_number": 3.29, "oxygen_bond_angstrom": 1.603, "share_of_its_oxygens_on_Si": 0.44, "share_of_its_oxygens_on_Hf": 0.5}, "Ge": {"effective_coordination_number": 4.0, "oxygen_bond_angstrom": 1.776, "share_of_its_oxygens_on_Si": 0.29, "share_of_its_oxygens_on_Hf": 0.43}}, "Si_O_Si_bridges": 44, "oxygens_on_one_Si": 8, "O_O_bonds": 0}, "structure_from_the_learned_potentials": {"cell_angstrom": [10.5, 10.5, 28.0], "elements": "O O O O O Si Si Si Si O Si Si O O O O O O O O Si Si O O Si Si O O O O Si O O Si Si O O Si O O Si Si Si Si O Si O O O O O O Si Si O O O Si O O O O O Si O O O O O Si O O Hf O Hf Hf Hf Hf O O O O O O O O O O O Hf O O O O O O O O O O O O O O Hf Hf Hf O O O O O Hf Hf Hf O O O O O Hf Hf Hf Hf Hf Hf O Hf O Hf Hf O O O O O Hf Hf O O Hf O O O Be O Be Be Ge O O O O Be O O Be O O Ge O Be", "tags": "011010011110010011100101011000111100001111111011100001110000000000111001221111211121211221222121121212211212212121211212122122221122111121222112111111111111111111", "positions_angstrom": [[1.5, 6.109, 8.712], [0.196, 1.707, 11.732], [10.205, 9.722, 12.017], [9.453, 1.032, 5.385], [10.215, 7.212, 12.646], [4.208, 8.184, 6.39], [9.647, 2.476, 6.18], [4.59, 8.277, 14.178], [0.389, 8.282, 11.703], [3.669, 9.462, 10.535], [7.454, 3.834, 9.598], [3.072, 6.487, 8.579], [7.533, 4.379, 8.081], [1.17, 9.986, 15.346], [8.498, 3.562, 5.767], [2.8, 2.696, 7.704], [2.159, 1.715, 9.945], [0.85, 4.027, 10.872], [7.522, 7.015, 12.52], [9.347, 2.106, 7.743], [7.524, 4.675, 6.495], [9.831, 4.546, 10.777], [7.769, 8.031, 7.824], [2.535, 2.753, 12.333], [6.704, 9.218, 7.854], [0.138, 6.886, 9.058], [4.793, 9.817, 14.696], [3.265, 4.152, 5.62], [8.193, 6.123, 6.11], [9.105, 8.671, 5.584], [1.458, 2.528, 11.164], [6.336, 2.52, 12.769], [9.353, 0.437, 9.824], [6.741, 1.631, 11.496], [9.963, 10.041, 5.896], [0.976, 9.902, 5.377], [5.645, 8.907, 6.669], [2.952, 1.328, 8.569], [5.678, 0.453, 11.234], [5.348, 3.245, 15.059], [7.408, 5.493, 11.982], [3.437, 8.049, 11.294], [9.606, 0.571, 11.4], [6.552, 3.523, 14.024], [9.689, 5.843, 9.832], [2.338, 2.895, 6.148], [8.159, 1.0, 11.958], [3.544, 6.859, 10.149], [6.869, 5.069, 10.524], [3.351, 7.867, 7.743], [0.69, 3.065, 6.015], [9.98, 10.101, 7.519], [4.397, 5.188, 6.258], [4.961, 10.229, 9.985], [5.945, 9.163, 9.282], [6.43, 5.004, 13.24], [5.934, 4.643, 6.055], [2.359, 10.478, 5.992], [3.961, 5.355, 7.826], [3.424, 9.337, 5.57], [2.252, 0.192, 7.624], [2.692, 1.472, 5.398], [4.458, 0.77, 8.832], [8.807, 7.499, 6.717], [10.143, 7.243, 7.58], [4.354, 6.725, 5.643], [0.287, 8.127, 10.064], [8.958, 3.418, 10.035], [6.659, 2.497, 10.084], [9.003, 0.622, 8.3], [7.481, 0.161, 7.87], [1.987, 8.176, 11.986], [4.004, 4.892, 22.194], [5.154, 3.141, 22.619], [8.296, 8.358, 18.512], [5.767, 2.957, 16.996], [0.294, 6.624, 17.272], [3.096, 8.403, 18.565], [10.404, 3.15, 22.623], [4.194, 10.224, 18.792], [6.943, 8.422, 17.015], [1.636, 3.126, 18.89], [2.712, 3.148, 22.57], [9.738, 8.371, 17.007], [5.475, 4.892, 20.805], [9.396, 3.198, 18.625], [9.483, 4.855, 16.69], [5.474, 8.394, 20.802], [10.401, 10.149, 22.618], [0.366, 10.089, 17.313], [7.959, 10.148, 22.568], [8.001, 8.398, 20.611], [5.475, 1.395, 20.8], [2.767, 4.706, 14.128], [2.709, 10.145, 22.565], [1.652, 10.169, 18.939], [1.553, 4.841, 16.951], [2.753, 1.4, 20.61], [9.752, 1.322, 16.974], [2.752, 8.399, 20.606], [7.92, 3.591, 14.858], [5.151, 10.144, 22.615], [5.149, 6.642, 22.618], [6.605, 4.906, 17.023], [5.608, 6.777, 17.184], [1.34, 10.15, 21.092], [3.058, 1.413, 18.467], [8.002, 4.896, 20.613], [10.4, 6.646, 22.619], [5.703, 7.24, 14.819], [7.957, 6.651, 22.568], [0.865, 2.639, 14.997], [6.593, 3.144, 21.093], [8.331, 1.383, 18.501], [1.343, 3.151, 21.094], [2.989, 1.442, 14.559], [6.842, 6.658, 18.916], [8.004, 1.4, 20.612], [6.874, 10.133, 18.984], [7.961, 3.148, 22.57], [2.965, 4.963, 18.445], [4.002, 8.393, 22.191], [9.252, 8.397, 22.196], [8.125, 4.857, 18.465], [6.589, 6.644, 21.094], [9.255, 4.896, 22.197], [2.708, 6.649, 22.561], [4.007, 1.394, 22.194], [1.596, 6.593, 18.926], [0.345, 3.084, 17.148], [6.59, 10.145, 21.093], [0.224, 8.399, 20.806], [4.14, 3.236, 18.202], [6.871, 3.107, 18.896], [1.742, 1.378, 16.974], [4.199, 6.6, 18.773], [9.256, 1.399, 22.197], [5.687, 10.073, 17.354], [0.225, 1.403, 20.807], [2.753, 4.894, 20.608], [1.338, 6.648, 21.09], [9.331, 6.527, 18.701], [9.375, 10.117, 18.794], [0.223, 4.898, 20.804], [6.899, 6.554, 14.052], [3.119, 7.739, 14.747], [1.628, 1.013, 15.34], [4.168, 0.669, 15.146], [2.606, 5.997, 15.283], [4.502, 7.991, 12.552], [4.455, 1.133, 16.668], [8.929, 4.846, 12.127], [1.753, 8.33, 17.09], [8.957, 6.865, 13.348], [4.447, 8.463, 17.059], [6.948, 1.292, 16.995], [1.733, 8.468, 15.429], [3.856, 5.685, 16.513], [1.022, 6.808, 15.313], [2.306, 3.015, 14.042], [8.351, 6.27, 14.673], [8.594, 4.894, 15.348]]}, "structure_after_r2SCAN": {"cell_angstrom": [10.5, 10.5, 28.0], "elements": "O O O O O Si Si Si Si O Si Si O O O O O O O O Si Si O O Si Si O O O O Si O O Si Si O O Si O O Si Si Si Si O Si O O O O O O Si Si O O O Si O O O O O Si O O O O O Si O O Hf O Hf Hf Hf Hf O O O O O O O O O O O Hf O O O O O O O O O O O O O O Hf Hf Hf O O O O O Hf Hf Hf O O O O O Hf Hf Hf Hf Hf Hf O Hf O Hf Hf O O O O O Hf Hf O O Hf O O O Be O Be Be Ge O O O O Be O O Be O O Ge O Be", "tags": "011010011110010011100101011000111100001111111011100001110000000000111001221111211121211221222121121212211212212121211212122122221122111121222112111111111111111111", "positions_angstrom": [[1.5, 6.109, 8.712], [0.159, 1.716, 11.724], [10.254, 9.711, 12.019], [9.453, 1.032, 5.385], [10.242, 7.19, 12.636], [4.208, 8.184, 6.39], [9.647, 2.476, 6.18], [4.653, 8.072, 14.12], [0.42, 8.264, 11.705], [3.653, 9.42, 10.516], [7.494, 3.769, 9.568], [3.072, 6.487, 8.579], [7.533, 4.379, 8.081], [1.255, 9.711, 15.187], [8.498, 3.562, 5.767], [2.8, 2.696, 7.704], [2.093, 1.646, 9.902], [0.897, 3.997, 10.846], [7.568, 6.923, 12.512], [9.347, 2.106, 7.743], [7.524, 4.675, 6.495], [9.876, 4.511, 10.744], [7.769, 8.031, 7.824], [2.585, 2.588, 12.239], [6.704, 9.218, 7.854], [0.14, 6.882, 9.055], [4.891, 9.591, 14.684], [3.265, 4.152, 5.62], [8.193, 6.123, 6.11], [9.105, 8.671, 5.584], [1.444, 2.475, 11.125], [6.328, 2.48, 12.638], [9.368, 0.414, 9.816], [6.761, 1.549, 11.417], [9.963, 10.041, 5.896], [0.976, 9.902, 5.377], [5.645, 8.907, 6.669], [2.952, 1.328, 8.569], [5.665, 0.4, 11.205], [5.423, 3.047, 14.977], [7.453, 5.41, 11.959], [3.452, 8.004, 11.275], [9.616, 0.536, 11.394], [6.6, 3.396, 13.932], [9.706, 5.818, 9.82], [2.338, 2.895, 6.148], [8.149, 0.904, 11.943], [3.552, 6.819, 10.139], [6.894, 4.971, 10.521], [3.351, 7.867, 7.743], [0.69, 3.065, 6.015], [9.98, 10.101, 7.519], [4.397, 5.188, 6.258], [4.938, 10.191, 9.961], [5.932, 9.131, 9.268], [6.479, 4.906, 13.214], [5.934, 4.643, 6.055], [2.359, 10.478, 5.992], [3.961, 5.355, 7.826], [3.424, 9.337, 5.57], [2.252, 0.192, 7.624], [2.692, 1.472, 5.398], [4.458, 0.77, 8.832], [8.807, 7.499, 6.717], [10.143, 7.243, 7.58], [4.354, 6.725, 5.643], [0.293, 8.113, 10.07], [9.005, 3.386, 9.999], [6.735, 2.394, 9.993], [9.003, 0.622, 8.3], [7.481, 0.161, 7.87], [2.016, 8.139, 11.99], [4.111, 4.601, 22.046], [5.261, 2.85, 22.471], [8.386, 8.087, 18.362], [5.852, 2.692, 16.897], [0.375, 6.346, 17.131], [3.188, 8.128, 18.42], [10.511, 2.86, 22.475], [4.291, 9.957, 18.642], [7.032, 8.151, 16.877], [1.726, 2.836, 18.742], [2.819, 2.858, 22.422], [9.828, 8.094, 16.868], [5.582, 4.601, 20.657], [9.489, 2.92, 18.467], [9.584, 4.594, 16.548], [5.581, 8.103, 20.654], [10.508, 9.859, 22.47], [0.46, 9.807, 17.171], [8.066, 9.857, 22.42], [8.108, 8.107, 20.463], [5.582, 1.104, 20.652], [2.881, 4.46, 14.028], [2.816, 9.855, 22.417], [1.75, 9.885, 18.795], [1.663, 4.564, 16.796], [2.86, 1.11, 20.462], [9.846, 1.042, 16.829], [2.859, 8.108, 20.458], [8.0, 3.416, 14.704], [5.258, 9.854, 22.467], [5.256, 6.352, 22.47], [6.708, 4.64, 16.897], [5.7, 6.504, 17.068], [1.447, 9.86, 20.944], [3.148, 1.141, 18.323], [8.11, 4.606, 20.465], [10.507, 6.356, 22.471], [5.761, 7.038, 14.748], [8.065, 6.36, 22.42], [0.962, 2.384, 14.889], [6.7, 2.854, 20.945], [8.426, 1.1, 18.345], [1.45, 2.86, 20.946], [3.076, 1.184, 14.418], [6.948, 6.388, 18.78], [8.111, 1.109, 20.464], [6.974, 9.852, 18.826], [8.068, 2.857, 22.422], [3.064, 4.695, 18.311], [4.109, 8.103, 22.043], [9.359, 8.106, 22.048], [8.231, 4.585, 18.324], [6.696, 6.353, 20.946], [9.362, 4.606, 22.049], [2.815, 6.358, 22.413], [4.114, 1.103, 22.046], [1.689, 6.308, 18.776], [0.447, 2.804, 17.001], [6.698, 9.855, 20.945], [0.331, 8.108, 20.658], [4.234, 2.975, 18.101], [6.973, 2.826, 18.754], [1.84, 1.081, 16.825], [4.302, 6.317, 18.661], [9.363, 1.109, 22.049], [5.768, 9.801, 17.192], [0.332, 1.112, 20.658], [2.86, 4.603, 20.46], [1.445, 6.357, 20.942], [9.432, 6.251, 18.566], [9.479, 9.841, 18.649], [0.331, 4.608, 20.656], [6.978, 6.405, 14.015], [3.196, 7.485, 14.655], [1.717, 0.728, 15.196], [4.258, 0.457, 15.049], [2.682, 5.739, 15.184], [4.557, 7.897, 12.488], [4.535, 0.913, 16.556], [8.981, 4.785, 12.102], [1.84, 8.057, 16.946], [9.014, 6.76, 13.331], [4.538, 8.181, 16.946], [7.037, 1.028, 16.848], [1.798, 8.196, 15.282], [3.947, 5.437, 16.399], [1.092, 6.541, 15.168], [2.405, 2.775, 13.952], [8.423, 6.112, 14.639], [8.675, 4.702, 15.234]]}, "run_times": ["melt and quench of 2 cells with the learned potential PET-MAD, 64 runs (162 atoms): 2,275 to 5,627 s each on 4 vCPUs (AMD EPYC, Intel Xeon).", "r²SCAN relaxation, 128 runs (162 atoms): 109 to 960 s each on 16 vCPUs (AMD EPYC, Intel Xeon).", "HSE06 single point, 4 runs (162 atoms): 334 to 816 s each on 16 vCPUs (AMD EPYC, Intel Xeon)."]}